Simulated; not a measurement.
{"formula": "Ba4TiSb4", "space_group": "P4_2/nmc", "property": "point defect", "of": {"defect": "Nb on Ti's site"}, "method": {"name": "r²SCAN+rVV10 supercell at one k-point, searched from several starting structures in PBEsol, corrected for its size, and set against HSE06's band edges", "program": "VASP 6.6.1, with our DFT code for the band edges and the permittivity, our DFT code for the search for higher spins, and pydefect 0.10.1 for the correction"}, "notes": ["Charges from +1 to −1 were calculated, in a supercell of 54 atoms whose images lie 10.0 Å apart. There, at one mean-value k-point, away from Γ, VASP relaxed nine defect structures with PBEsol, and then, with r²SCAN+rVV10, the best at each charge that the defect held. A relaxation stops, often at its first step in the second functional, once it is predicted to gain under 4 meV more in the first or 8 meV in the second, and that gain is counted. One that runs out of steps may have up to 50 meV left. The size correction (after Kumagai and Oba) uses a static permittivity of 16.5 to 17.0 by axis.", "The remaining notes are on the crystal's structure and ground state.", "Without spin–orbit coupling, a narrow gap in r²SCAN+rVV10 of a compound of Sb, Te, Hg or Tl can be too wide as well as too narrow.", "With spin–orbit coupling a gap in r²SCAN+rVV10 is usually too narrow, so it needn't be nearer the real one than the gap without."], "caution": "Some of these results are doubtful; see the notes after them.", "structure": {"origin_choice": 2, "cell": {"a": 9.975, "c": 7.267}, "sites": [["Ba", "8g", 0.25, 0.0228, 0.5653], ["Ti", "2a", 0.75, 0.25, 0.75], ["Sb", "8g", 0.25, 0.5249, 0.0484]], "relaxed_in": "r²SCAN+rVV10", "starting_structure": "a calculated one from the Alexandria database"}, "values": {"host_band_gap_eV": 1.09, "stable_charges": [1, 0], "further_charges_may_be_stable": true, "transition_levels": [{"charges": "+1/0", "above_valence_band_eV": 0.88, "below_conduction_band_eV": 0.2}], "formation_energy_with_fermi_level_at_valence_band_top_eV": {"+1": 0.29, "0": 1.17, "-1": 2.37}, "formation_energy_with_fermi_level_in_mid_gap_eV": 0.83, "growth_for_these_energies": {"favours_the_defect": "most", "chemical_potentials_from_elements_at_0_K_eV": {"Nb": -0.35, "Ti": -0.66}, "in_equilibrium_with": ["the phases into which the crystal would decompose, in its place", "solid Ti₁₀Sb₇ (structure by analogy)", "solid TiSb from the Materials Project", "solid Nb₃Sb from the Materials Project"]}, "unpaired_electrons": {"+1": 0, "0": 1}, "capture_of_a_carrier": {"charge_before": 0, "captures": "hole", "zero_phonon_line_eV": 0.88, "relaxation_energy_eV": 0.18, "mean_phonon_energy_meV": 17, "huang_rhys_factor": null, "classical_barrier_to_nonradiative_capture_eV": null, "emission_peak_if_radiative_eV": 0.7, "emission_width_at_300_K_eV": 0.23}}, "ground_state": {"method": "r²SCAN+rVV10", "program": "our DFT code", "energy_above_hull_meV_per_atom": 17, "magnetic_order": "none"}, "notes_on_the_results": {"notes": ["Aligned by the mean electrostatic potential, HSE06's valence-band top lies 0.16 eV below r²SCAN+rVV10's, and its conduction-band bottom 0.13 eV above r²SCAN+rVV10's, whose gap is 0.79 eV with the supercell's settings. These values leave out spin–orbit coupling, which narrows the ground state's gap by 0.15 eV. Unless it is said below, a deep level stays put while those edges move, so its depth changes by that edge's shift.", "No negative state was found to be stable in the gap (though the crossing (0/−1) lies only 0.11 eV inside the conduction band).", "At a charge of +1, it has 4 Sb at 2.68 Å, where Ti had 4 Sb at 2.68 Å. At a charge of 0, with one unpaired electron and 69% of the atoms' spin on one Nb, it has 4 Sb at 2.72 Å, where Ti had 4 Sb at 2.68 Å.", "These energies put the crystal 17 meV per atom above its competing phases of other formulas, which is within the functional's error, so it is taken as level with them, which narrows the chemical potentials' range or fixes them.", "Where a closed shell's last filled and first empty orbitals lay close in energy and were at least partly localised, our DFT code relaxed it in r²SCAN+rVV10 both without spin and as a triplet. For the charge of −1, where they lay 0.02 eV apart, the triplet was then relaxed in VASP too, and there it lies 0.26 eV lower than the closed shell once the spread carriers have moved with the band edges (0.13 eV lower before), and so takes its place. No state with opposed spins and no net moment was sought.", "At a charge of 0 the defect can capture a hole from the valence-band top, which frees 0.88 eV. The atoms then move, by 2.7 amu^½ Å in mass-weighted distance, and give 0.18 eV to phonons, so the emission peaks at 0.70 eV. Of that relaxation, 0.05 eV is the correction for the cell's size, mostly for the ions' polarisation beyond it. The motion and its forces are only those within the cell. By the forces that set off that motion, the phonons' mean energy is 17 meV. That makes the band 0.13 eV wide at half its height in the cold, and 0.23 eV at 300 K. The classical barrier to capture and the Huang–Rhys factor are too sensitive to the small forces that were left on the initial structure to be given. Any error in HSE06's gap passes into these energies. Stiff modes rule the phonons' mean energy, so a Huang–Rhys factor made from it would be a lower bound. This isn't the light of a transition within Nb's own d or f shells, which wasn't calculated. In our tests in GaN, this method's emission peaks were 0.15 to 0.9 eV too low.", "Where Nb has a partly filled d or f shell, its levels are less sure, since r²SCAN misplaces such a shell. At a charge of −1 the extra electrons spread widely from each of the search's usual starting structures that settled in PBEsol, whose conduction band lies too low. So three distorted starting structures were relaxed again at a k-point where that band lies 0.11 eV higher. None gave a settled structure with those electrons localised in the gap. The triplet at that charge comes from a separate test. A DX centre isn't ruled out.", "At a charge of −1, where it isn't stable, the last carriers may be the band's own, which only so small a cell holds near the defect. Only the nearest neighbours are listed, so longer bonds may be left out.", "The remaining notes are on the crystal's structure and ground state.", "Another structure of this formula, one built by analogy with a form of Ba₄TiAs₄, in space group P-43n, lies 17 meV per atom below the crystal."], "on_the_method": {"known_error": "Twenty donors' levels were 0.15 eV from measured ones on average, but the seven deeper than 0.1 eV were 0.4 off and the worst 1.4; formation energies were 0.5 eV off for Schottky and Frenkel pairs, nearly all in halides, and a like calculation of neutral oxygen vacancies was 0.8 eV off."}}, "run_times": {"this_property": ["Our DFT code, r²SCAN single point, 2 runs (18 atoms): 16 s (16 k-points) and 27 s (54 k-points) on 4 vCPUs (AMD EPYC).", "Our DFT code, r²SCAN single point with band energies, 3 runs (18 atoms, 54 k-points): from 12 s (bands at 9 k-points) to 19 s (bands at 38 k-points) on 16 vCPUs (AMD EPYC), summing to 43 s.", "Our DFT code, HSE06 single point with band energies (18 atoms, 36 k-points, bands at 5 k-points): 5.9 min on 32 vCPUs (Intel Xeon).", "Our DFT code, r²SCAN single point with band energies (18 atoms, 36 k-points, bands at 4 k-points): 32 s on 4 vCPUs (Intel Xeon).", "Our DFT code, r²SCAN DFPT Γ-point phonons, permittivity and Born charges with their ground state (18 atoms, 54 k-points, further k-points of its own for the field's response): 1.8 min on 16 vCPUs (AMD EPYC).", "pydefect, finite-size charge corrections, 17 runs: 2 to 5 s each on 4 vCPUs, summing to 46 s.", "Our DFT code, r²SCAN+rVV10 relaxation of a supercell's atoms, to compare its spins, 2 runs (54 atoms, 1 k-point): 75 s (2 steps) and 5.8 min (spin-polarised, 4 steps) on 4 vCPUs (Intel Xeon).", "Its runs, timed or not, include those on the perfect crystal, and any on an element, but not those behind its hull of competing phases."]}}